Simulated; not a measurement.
{"formula": "Ca4IrSn8", "space_group": "Pmm2", "property": "relaxed structure and formation energy", "method": {"name": "r²SCAN", "program": "dft", "known_error": "On alloys and other crystals with few anions or none in our tests, it missed measured formation enthalpies by 0.05 eV per atom and volumes by 1.5% on average. Its competing phases and elements may have used any of our builds. Put on one zero, their energies agreed within 0.13 meV per atom in nine of ten, but about one magnetic run in fifty ended in another state."}, "notes": ["A learned potential took the relaxation's first steps, and DFT finished it. No distortion of lower symmetry was looked for, except any that an order of spins or orbitals brings, so the crystal may be unstable against one.", "The values with spin–orbit coupling rest on a further run, with no atom moved. All the others leave it out.", "The hull is built from a list of measured and predicted phases of these elements, in the same method. Most of those were relaxed by a learned potential and then loosely by DFT, which in a few left the potential's cell as it was.", "In our tests the cohesive energies of 22 transition metals missed by 0.4 eV per atom on average, and a compound carries its elements' errors in proportion.", "The states at the Fermi level are averaged over about 0.1 eV.", "A label such as Ca1 counts that element's sites, in the structure's order.", "The formation energy is relative to fcc Ca, fcc Ir and grey Sn.", "Our list of phases has no other structure of this formula, so none was compared.", "r²SCAN puts grey tin, the reference for Sn, about 0.1 eV per atom too far below white tin, the metal (against the real difference in Mehl et al., arXiv:2010.07168). So a metal's formation energy can be about 0.1 eV too high for each Sn atom, as our fit to measured intermetallics also finds, with a wide scatter. That changes its energy above the hull only where elemental Sn is a competing phase."], "structure": {"cell": {"a": 4.533, "b": 4.69, "c": 16.354}, "sites": [["Ca", "1a", 0, 0, 0], ["Ca", "1b", 0, 0.5, 0.481], ["Ca", "1c", 0.5, 0, 0.1758], ["Ca", "1d", 0.5, 0.5, 0.6952], ["Ir", "1a", 0, 0, 0.7887], ["Sn", "1a", 0, 0, 0.3334], ["Sn", "1a", 0, 0, 0.631], ["Sn", "1b", 0, 0.5, 0.1533], ["Sn", "1b", 0, 0.5, 0.8623], ["Sn", "1c", 0.5, 0, 0.518], ["Sn", "1c", 0.5, 0, 0.8626], ["Sn", "1d", 0.5, 0.5, 0.0159], ["Sn", "1d", 0.5, 0.5, 0.3166]], "relaxed_in": "r²SCAN", "before_relaxation": {"source": "a calculated one from the Alexandria database", "space_group": "Pmm2", "cell": {"a": 4.59, "b": 4.724, "c": 16.193}, "sites": [["Ca", "1a", 0, 0, 0], ["Ca", "1b", 0, 0.5, 0.4786], ["Ca", "1c", 0.5, 0, 0.1751], ["Ca", "1d", 0.5, 0.5, 0.6928], ["Ir", "1a", 0, 0, 0.7851], ["Sn", "1a", 0, 0, 0.3286], ["Sn", "1a", 0, 0, 0.625], ["Sn", "1b", 0, 0.5, 0.1578], ["Sn", "1b", 0, 0.5, 0.8615], ["Sn", "1c", 0.5, 0, 0.5064], ["Sn", "1c", 0.5, 0, 0.8613], ["Sn", "1d", 0.5, 0.5, 0.0156], ["Sn", "1d", 0.5, 0.5, 0.3208]]}}, "values": {"formation_energy_eV_per_atom": -0.458, "energy_above_hull_meV_per_atom": 115, "cohesive_energy_eV_per_atom": 3.65, "band_gap_eV": 0.0, "states_at_fermi_level_per_eV_per_atom": 0.51, "unenhanced_sommerfeld_coefficient_mJ_per_K2_per_mol_of_atoms": 1.2, "density_g_per_cm3": 6.22, "volume_Å3_per_atom": 26.75, "magnetic_order": "none", "formation_energy_with_spin_orbit_eV_per_atom": -0.456, "band_gap_with_spin_orbit_eV": 0.0, "states_at_fermi_level_with_spin_orbit_per_eV_per_atom": 0.52, "dimensions_of_bonding": 3, "is_polar": true, "nearest_neighbours_Å": {"Ir–Sn": 2.57, "Sn–Sn": 2.92, "Ca–Sn": 3.19}, "neighbours": {"Ca1": "10 Sn at 3.19 to 3.43 Å, 1 Ir at 3.46 Å and 2 Ca at 3.66 Å", "Ca2": "10 Sn at 3.32 to 3.52 Å", "Ca3": "10 Sn at 3.28 to 3.51 Å and 2 Ca at 3.66 Å", "Ca4": "10 Sn at 3.43 to 3.73 Å and 4 Ir at 3.60 Å", "Ir": "5 Sn (2 at 2.57, 1 at 2.58 and 2 at 2.64 Å) and 5 Ca (1 at 3.46 and 4 at 3.60 Å)", "Sn1": "4 Sn at 3.27 Å and 4 Ca (2 at 3.37 and 2 at 3.43 Å)", "Sn2": "1 Ir at 2.58 Å, 2 Sn at 2.92 Å and 6 Ca (2 at 3.39 and 4 at 3.43 Å)", "Sn3": "4 Sn (2 at 3.19 and 2 at 3.50 Å) and 6 Ca (4 at 3.28 and 2 at 3.43 Å)", "Sn4": "2 Ir at 2.64 Å (126° apart), 4 Ca (2 at 3.25 and 2 at 3.55 Å) and 6 Sn (4 at 3.26 and 2 at 3.38 Å)", "Sn5": "2 Sn at 2.92 Å (102° apart) and 6 Ca (4 at 3.32 and 2 at 3.73 Å)", "Sn6": "2 Ir at 2.57 Å (124° apart), 4 Ca (2 at 3.19 and 2 at 3.61 Å) and 6 Sn (4 at 3.26 and 2 at 3.43 Å)", "Sn7": "6 Sn (2 at 3.19, 2 at 3.38 and 2 at 3.43 Å) and 6 Ca (4 at 3.27 and 2 at 3.51 Å)", "Sn8": "6 Sn (4 at 3.27 and 2 at 3.50 Å) and 4 Ca (2 at 3.29 and 2 at 3.52 Å)"}, "lowest_mixture_of_other_formulas": [{"formula": "CaSn2", "space_group": "R-3m", "share_of_atoms": 0.692, "formation_energy_eV_per_atom": -0.548, "structure_is_by_analogy": true}, {"formula": "CaIrSn2", "space_group": "Cmcm", "share_of_atoms": 0.308, "formation_energy_eV_per_atom": -0.629, "structure_is_from": "the Materials Project"}], "energy_above_that_mixture_meV_per_atom": 115}, "notes_on_the_results": {"notes": ["No moments survive from a start with parallel spins."]}, "run_times": {"relaxation_and_ground_state": ["The learned potential PET-MAD, first guess at the structure, which DFT may not use (13 atoms): 12 s on 4 vCPUs (AMD EPYC).", "r²SCAN single point, 2 runs (13 atoms): 29 s (112 k-points, light settings) and 51 s (32 k-points, spin-polarised) on 4 vCPUs (Intel Xeon).", "r²SCAN single point, 2 runs (13 atoms): 10 s (256 k-points) and 10 s (112 k-points, spin-polarised, light settings) on 16 vCPUs (AMD EPYC).", "r²SCAN relaxation (13 atoms, 112 k-points, 6 steps): 47 s on 16 vCPUs (Intel Xeon).", "r²SCAN single point with band energies (13 atoms, 140 k-points, bands at 150 k-points): 15 s on 16 vCPUs (AMD EPYC).", "r²SCAN single point with density of states (13 atoms, 72 k-points, 576-point k-mesh for the density of states): 16 s on 16 vCPUs (AMD EPYC).", "r²SCAN+SOC single point with density of states (13 atoms, 72 k-points, 576-point k-mesh for the density of states): 52 s on 16 vCPUs (AMD EPYC).", "Together these used 46 vCPU-minutes."]}}